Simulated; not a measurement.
{"formula": "Sc4NiRu2In", "space_group": "R-3m", "property": "Bader charges", "method": {"name": "r²SCAN, with Bader's analysis of the density", "program": "our DFT code", "known_error": "In our tests on over 100 crystals, our DFT code's and VASP's mean charges of an element differed by 0.01 e in the median, and by about 0.3 e at most, in perchlorates, where our DFT code's match a calculation with all the electrons."}, "notes": ["A Bader charge is not an oxidation state: in a salt it's usually smaller, and in an alloy it also counts how the atoms share the space.", "Our own script averages the atoms' charges, and gives any maximum of the density on a bond between two like atoms of a non-metal or metalloid to those atoms.", "Electrons between the atoms, as in an electride, count as an atom's unless the density has a maximum there."], "structure": {"cell": {"a": 4.615, "c": 22.728}, "sites": [["Sc", "6c", 0, 0, 0.117], ["Sc", "6c", 0, 0, 0.3695], ["Ni", "3a", 0, 0, 0], ["Ru", "6c", 0, 0, 0.2496], ["In", "3b", 0, 0, 0.5]], "relaxed_in": "r²SCAN", "starting_structure": "a calculated one from the Alexandria database"}, "values": {"mean_charges_e": {"Sc": 1.49, "Ni": -1.3, "Ru": -1.89, "In": -0.88}, "mean_basin_volumes_Å3": {"Sc": 10.8, "Ni": 19.8, "Ru": 26.4, "In": 24.0}}, "ground_state": {"method": "r²SCAN", "program": "our DFT code", "energy_above_hull_meV_per_atom": 82, "magnetic_order": "none"}, "run_times": {"this_property": ["Our DFT code, r²SCAN single point with Bader charges (8 atoms, 784 k-points): 31 s on 4 vCPUs (Intel Xeon)."]}}